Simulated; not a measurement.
{"material": "amorphous La₀.₇Sc₀.₃O₁.₅ on 4H-SiC", "family": "amorphous insulators on GaN and silicon carbide", "design": {"channel": "4H-SiC", "host": "La", "guest": "Sc", "share": 0.3, "nitrogen": 0}, "what": "one periodic stack of amorphous La₀.₇Sc₀.₃O₁.₅ and 4H-SiC(0001), with two interfaces", "formula": "La25Sc11C120H24O66Si120", "method": "Quenched from the melt with the learned potential PET-MAD, and partly relaxed in r²SCAN with the channel's inner planes held. The barriers use this stack's line-up, HSE06 edges for the channel, and dielectric-dependent PBE0 edges for the vibrating glass. The channel is two mirrored halves, whose backs are capped with hydrogen and face each other across a gap.", "check_against_measurements": {"summary": "Barriers for holes were compared with 18 photoemission values from three groups, mostly of simple oxides on GaN. A change of insulator within one group's values was 0.63 eV off, against 1.03 eV for predicting no change, but among the metal oxides alone it was hardly better than predicting no change. Barriers for electrons failed the same check (1.6 eV off, no better than no change), and oxynitrides, the interface's own dipole and the other properties are unchecked.", "properties": {"barrier for holes": {"bar": "missed, with an error in a change of 0.63 eV, where 0.5 was allowed and predicting no change gives 1.03", "least_change_taken_as_resolved": "0.65 eV"}}, "failed": {"barrier for electrons": "an error in a change of 1.63 eV, against a bar of 0.50 and 1.60 for predicting no change"}}, "known_limit": "Against 12 measured cases on GaN and SiC, ten of this method's conduction edges were within about 0.8 eV, as often high as low. MgO's was about 3 eV too low, and that of an oxide of Al and Ti 1.5 eV too high. So a change in the barrier for electrons between insulators was no better than predicting none.", "caveats": ["By our own rule, a cell is partly crystallised if its cations' strongest Bragg peak is over half a perfect crystal's. Glassy ones have 0.15 to 0.4 of it, and some lie between.", "The hybrid's gaps of these glasses can miss those of real films by about 2 eV either way. Silica's is 9.9 eV against a measured 8.9 (Afanas'ev and Stesmans, 2000), and MgO's barriers on GaN are 2.3 eV for holes and 0.1 for electrons, against a measured 1.2 and 2.8 (Supardan and colleagues, 2019)."], "quench_ps": 13.8, "partly_crystallised": false, "strongest_bragg_peak_of_the_cations": 0.439, "barriers_ev": {"electrons": -0.083, "holes": 2.119}, "r2scan_gap_at_one_k_point_ev": 1.467, "largest_force_left_ev_angstrom": 0.301, "structure_from_learned_potential": {"lattice_angstrom": [[9.228, 5.328, 0.0], [-9.228, 5.328, 0.0], [0.0, 0.0, 46.08]], "sites_fractional": [["Si", 0.999, 0.5005, 0.5933], ["Si", 0.1644, 0.8341, 0.5966], ["Si", 0.9981, 0.0032, 0.5941], ["Si", 0.1637, 0.3339, 0.595], ["Si", 0.3328, 0.6676, 0.5952], ["Si", 0.3332, 0.1677, 0.5956], ["Si", 0.5022, 0.5014, 0.5963], ["Si", 0.6672, 0.8351, 0.5935], ["Si", 0.5022, 0.0011, 0.5972], ["Si", 0.6685, 0.3371, 0.5945], ["Si", 0.833, 0.6683, 0.5946], ["Si", 0.8327, 0.1676, 0.5936], ["C", 0.1667, 0.6689, 0.5816], ["C", 0.3337, 0.9998, 0.5828], ["C", 0.1675, 0.1692, 0.5813], ["C", 0.3341, 0.5002, 0.5824], ["C", 0.4994, 0.8347, 0.5816], ["C", 0.4996, 0.335, 0.5817], ["C", 0.6658, 0.6666, 0.5812], ["C", 0.8319, 0.0014, 0.5801], ["C", 0.6653, 0.1674, 0.5816], ["C", 0.8339, 0.5031, 0.5805], ["C", 0.9998, 0.835, 0.5816], ["C", 0.9993, 0.3338, 0.5803], ["Si", 0.1669, 0.6676, 0.5403], ["Si", 0.3334, 0.9997, 0.541], ["Si", 0.1671, 0.1673, 0.5403], ["Si", 0.3337, 0.4999, 0.5406], ["Si", 0.4996, 0.8339, 0.5404], ["Si", 0.4996, 0.3337, 0.5405], ["Si", 0.6662, 0.6662, 0.5401], ["Si", 0.833, 0.0002, 0.5396], ["Si", 0.6658, 0.1663, 0.5404], ["Si", 0.8333, 0.5006, 0.5398], ["Si", 0.0002, 0.8335, 0.5404], ["Si", 1.0, 0.3332, 0.5397], ["C", 0.1667, 0.5, 0.5265], ["C", 0.3333, 0.8333, 0.5265], ["C", 0.1667, 1.0, 0.5265], ["C", 0.3333, 0.3333, 0.5265], ["C", 0.5, 0.6667, 0.5265], ["C", 0.5, 0.1667, 0.5265], ["C", 0.6667, 0.5, 0.5265], ["C", 0.8333, 0.8333, 0.5265], ["C", 0.6667, 1.0, 0.5265], ["C", 0.8333, 0.3333, 0.5265], ["C", 0.0, 0.6667, 0.5265], ["C", 0.0, 0.1667, 0.5265], ["Si", 0.1667, 0.5, 0.4854], ["Si", 0.3333, 0.8333, 0.4854], ["Si", 0.1667, 1.0, 0.4854], ["Si", 0.3333, 0.3333, 0.4854], ["Si", 0.5, 0.6667, 0.4854], ["Si", 0.5, 0.1667, 0.4854], ["Si", 0.6667, 0.5, 0.4854], ["Si", 0.8333, 0.8333, 0.4854], ["Si", 0.6667, 1.0, 0.4854], ["Si", 0.8333, 0.3333, 0.4854], ["Si", 0.0, 0.6667, 0.4854], ["Si", 0.0, 0.1667, 0.4854], ["C", 0.1667, 0.6667, 0.4717], ["C", 0.3333, 0.0, 0.4717], ["C", 0.1667, 0.1667, 0.4717], ["C", 0.3333, 0.5, 0.4717], ["C", 0.5, 0.8333, 0.4717], ["C", 0.5, 0.3333, 0.4717], ["C", 0.6667, 0.6667, 0.4717], ["C", 0.8333, 0.0, 0.4717], ["C", 0.6667, 0.1667, 0.4717], ["C", 0.8333, 0.5, 0.4717], ["C", 0.0, 0.8333, 0.4717], ["C", 0.0, 0.3333, 0.4717], ["Si", 0.1667, 0.6667, 0.4308], ["Si", 0.3333, 0.0, 0.4308], ["Si", 0.1667, 0.1667, 0.4308], ["Si", 0.3333, 0.5, 0.4308], ["Si", 0.5, 0.8333, 0.4308], ["Si", 0.5, 0.3333, 0.4308], ["Si", 0.6667, 0.6667, 0.4308], ["Si", 0.8333, 0.0, 0.4308], ["Si", 0.6667, 0.1667, 0.4308], ["Si", 0.8333, 0.5, 0.4308], ["Si", 0.0, 0.8333, 0.4308], ["Si", 0.0, 0.3333, 0.4308], ["C", 1.0, 0.5, 0.4172], ["C", 0.1667, 0.8333, 0.4172], ["C", 0.0, 0.0, 0.4172], ["C", 0.1667, 0.3333, 0.4172], ["C", 0.3333, 0.6667, 0.4172], ["C", 0.3333, 0.1667, 0.4172], ["C", 0.5, 0.5, 0.4172], ["C", 0.6667, 0.8333, 0.4172], ["C", 0.5, 1.0, 0.4172], ["C", 0.6667, 0.3333, 0.4172], ["C", 0.8333, 0.6667, 0.4172], ["C", 0.8333, 0.1667, 0.4172], ["Si", 1.0, 0.5, 0.3761], ["Si", 0.1667, 0.8333, 0.3761], ["Si", 0.0, 0.0, 0.3761], ["Si", 0.1667, 0.3333, 0.3761], ["Si", 0.3333, 0.6667, 0.3761], ["Si", 0.3333, 0.1667, 0.3761], ["Si", 0.5, 0.5, 0.3761], ["Si", 0.6667, 0.8333, 0.3761], ["Si", 0.5, 1.0, 0.3761], ["Si", 0.6667, 0.3333, 0.3761], ["Si", 0.8333, 0.6667, 0.3761], ["Si", 0.8333, 0.1667, 0.3761], ["C", 0.1667, 0.6667, 0.3625], ["C", 0.3333, 0.0, 0.3625], ["C", 0.1667, 0.1667, 0.3625], ["C", 0.3333, 0.5, 0.3625], ["C", 0.5, 0.8333, 0.3625], ["C", 0.5, 0.3333, 0.3625], ["C", 0.6667, 0.6667, 0.3625], ["C", 0.8333, 0.0, 0.3625], ["C", 0.6667, 0.1667, 0.3625], ["C", 0.8333, 0.5, 0.3625], ["C", 0.0, 0.8333, 0.3625], ["C", 0.0, 0.3333, 0.3625], ["H", 0.1667, 0.6667, 0.3392], ["H", 0.3333, 0.0, 0.3392], ["H", 0.1667, 0.1667, 0.3392], ["H", 0.3333, 0.5, 0.3392], ["H", 0.5, 0.8333, 0.3392], ["H", 0.5, 0.3333, 0.3392], ["H", 0.6667, 0.6667, 0.3392], ["H", 0.8333, 0.0, 0.3392], ["H", 0.6667, 0.1667, 0.3392], ["H", 0.8333, 0.5, 0.3392], ["H", 0.0, 0.8333, 0.3392], ["H", 0.0, 0.3333, 0.3392], ["Si", 0.0011, 0.4983, 0.9979], ["Si", 0.1707, 0.837, 0.9998], ["Si", 0.0024, 0.0001, 0.9999], ["Si", 0.169, 0.331, 0.9996], ["Si", 0.3313, 0.6639, 0.9994], ["Si", 0.3351, 0.1674, 0.0045], ["Si", 0.4977, 0.4992, 0.0008], ["Si", 0.6644, 0.8324, 0.9978], ["Si", 0.5027, 0.0053, 0.9995], ["Si", 0.6674, 0.336, 0.999], ["Si", 0.8327, 0.6664, 0.9979], ["Si", 0.8348, 0.1643, 0.9994], ["C", 0.1659, 0.6668, 0.0129], ["C", 0.3356, 0.0, 0.0148], ["C", 0.1665, 0.1658, 0.0147], ["C", 0.3319, 0.4994, 0.0143], ["C", 0.4992, 0.8341, 0.0125], ["C", 0.5023, 0.3345, 0.0146], ["C", 0.6672, 0.6677, 0.0129], ["C", 0.8331, 0.9973, 0.0132], ["C", 0.6694, 0.1695, 0.0132], ["C", 0.8352, 0.5011, 0.0126], ["C", 0.0009, 0.8325, 0.013], ["C", 0.0014, 0.3325, 0.0129], ["Si", 0.1661, 0.6664, 0.0541], ["Si", 0.3337, 0.9999, 0.0552], ["Si", 0.1666, 0.1666, 0.0552], ["Si", 0.3328, 0.5001, 0.0547], ["Si", 0.5, 0.8334, 0.0539], ["Si", 0.5006, 0.3335, 0.0551], ["Si", 0.6672, 0.6675, 0.054], ["Si", 0.833, 0.9991, 0.0541], ["Si", 0.6674, 0.1674, 0.0542], ["Si", 0.834, 0.5004, 0.0538], ["Si", 0.9997, 0.8326, 0.0541], ["Si", 0.0002, 0.3335, 0.054], ["C", 0.1667, 0.5, 0.0682], ["C", 0.3333, 0.8333, 0.0682], ["C", 0.1667, 1.0, 0.0682], ["C", 0.3333, 0.3333, 0.0682], ["C", 0.5, 0.6667, 0.0682], ["C", 0.5, 0.1667, 0.0682], ["C", 0.6667, 0.5, 0.0682], ["C", 0.8333, 0.8333, 0.0682], ["C", 0.6667, 1.0, 0.0682], ["C", 0.8333, 0.3333, 0.0682], ["C", 0.0, 0.6667, 0.0682], ["C", 0.0, 0.1667, 0.0682], ["Si", 0.1667, 0.5, 0.1093], ["Si", 0.3333, 0.8333, 0.1093], ["Si", 0.1667, 1.0, 0.1093], ["Si", 0.3333, 0.3333, 0.1093], ["Si", 0.5, 0.6667, 0.1093], ["Si", 0.5, 0.1667, 0.1093], ["Si", 0.6667, 0.5, 0.1093], ["Si", 0.8333, 0.8333, 0.1093], ["Si", 0.6667, 1.0, 0.1093], ["Si", 0.8333, 0.3333, 0.1093], ["Si", 0.0, 0.6667, 0.1093], ["Si", 0.0, 0.1667, 0.1093], ["C", 0.1667, 0.6667, 0.123], ["C", 0.3333, 0.0, 0.123], ["C", 0.1667, 0.1667, 0.123], ["C", 0.3333, 0.5, 0.123], ["C", 0.5, 0.8333, 0.123], ["C", 0.5, 0.3333, 0.123], ["C", 0.6667, 0.6667, 0.123], ["C", 0.8333, 0.0, 0.123], ["C", 0.6667, 0.1667, 0.123], ["C", 0.8333, 0.5, 0.123], ["C", 0.0, 0.8333, 0.123], ["C", 0.0, 0.3333, 0.123], ["Si", 0.1667, 0.6667, 0.1639], ["Si", 0.3333, 0.0, 0.1639], ["Si", 0.1667, 0.1667, 0.1639], ["Si", 0.3333, 0.5, 0.1639], ["Si", 0.5, 0.8333, 0.1639], ["Si", 0.5, 0.3333, 0.1639], ["Si", 0.6667, 0.6667, 0.1639], ["Si", 0.8333, 0.0, 0.1639], ["Si", 0.6667, 0.1667, 0.1639], ["Si", 0.8333, 0.5, 0.1639], ["Si", 0.0, 0.8333, 0.1639], ["Si", 0.0, 0.3333, 0.1639], ["C", 1.0, 0.5, 0.1775], ["C", 0.1667, 0.8333, 0.1775], ["C", 0.0, 0.0, 0.1775], ["C", 0.1667, 0.3333, 0.1775], ["C", 0.3333, 0.6667, 0.1775], ["C", 0.3333, 0.1667, 0.1775], ["C", 0.5, 0.5, 0.1775], ["C", 0.6667, 0.8333, 0.1775], ["C", 0.5, 1.0, 0.1775], ["C", 0.6667, 0.3333, 0.1775], ["C", 0.8333, 0.6667, 0.1775], ["C", 0.8333, 0.1667, 0.1775], ["Si", 1.0, 0.5, 0.2186], ["Si", 0.1667, 0.8333, 0.2186], ["Si", 0.0, 0.0, 0.2186], ["Si", 0.1667, 0.3333, 0.2186], ["Si", 0.3333, 0.6667, 0.2186], ["Si", 0.3333, 0.1667, 0.2186], ["Si", 0.5, 0.5, 0.2186], ["Si", 0.6667, 0.8333, 0.2186], ["Si", 0.5, 1.0, 0.2186], ["Si", 0.6667, 0.3333, 0.2186], ["Si", 0.8333, 0.6667, 0.2186], ["Si", 0.8333, 0.1667, 0.2186], ["C", 0.1667, 0.6667, 0.2322], ["C", 0.3333, 0.0, 0.2322], ["C", 0.1667, 0.1667, 0.2322], ["C", 0.3333, 0.5, 0.2322], ["C", 0.5, 0.8333, 0.2322], ["C", 0.5, 0.3333, 0.2322], ["C", 0.6667, 0.6667, 0.2322], ["C", 0.8333, 0.0, 0.2322], ["C", 0.6667, 0.1667, 0.2322], ["C", 0.8333, 0.5, 0.2322], ["C", 0.0, 0.8333, 0.2322], ["C", 0.0, 0.3333, 0.2322], ["H", 0.1667, 0.6667, 0.2555], ["H", 0.3333, 0.0, 0.2555], ["H", 0.1667, 0.1667, 0.2555], ["H", 0.3333, 0.5, 0.2555], ["H", 0.5, 0.8333, 0.2555], ["H", 0.5, 0.3333, 0.2555], ["H", 0.6667, 0.6667, 0.2555], ["H", 0.8333, 0.0, 0.2555], ["H", 0.6667, 0.1667, 0.2555], ["H", 0.8333, 0.5, 0.2555], ["H", 0.0, 0.8333, 0.2555], ["H", 0.0, 0.3333, 0.2555], ["Sc", 0.0962, 0.965, 0.7638], ["O", 0.1503, 0.3392, 0.6308], ["La", 0.3692, 0.5795, 0.8044], ["O", 0.195, 0.6313, 0.9064], ["O", 0.5614, 0.5515, 0.8324], ["O", 0.3079, 0.4641, 0.7286], ["La", 0.785, 0.726, 0.8031], ["O", 0.5943, 0.1818, 0.8499], ["O", 0.5136, 0.511, 0.6331], ["O", 0.6748, 0.0989, 0.7342], ["La", 0.3263, 0.8259, 0.6652], ["Sc", 0.7101, 0.4921, 0.7472], ["O", 0.2604, 0.2682, 0.684], ["O", 0.8323, 0.1544, 0.9643], ["La", 0.4581, 0.6218, 0.8721], ["La", 0.7253, 0.0058, 0.6663], ["O", 0.8261, 0.6665, 0.6306], ["O", 0.023, 0.9145, 0.9099], ["O", 0.1889, 0.6188, 0.7824], ["Sc", 0.1938, 0.469, 0.936], ["O", 0.973, 0.8062, 0.8374], ["La", 0.5234, 0.3285, 0.82], ["O", 0.8318, 0.6655, 0.9624], ["La", 0.4357, 0.0478, 0.735], ["O", 0.5331, 0.7285, 0.6804], ["O", 0.3847, 0.0509, 0.6869], ["La", 0.1956, 0.7966, 0.8217], ["O", 0.0177, 0.0099, 0.9648], ["O", 0.3082, 0.1435, 0.8464], ["O", 0.0067, 0.495, 0.9623], ["La", 0.6925, 0.026, 0.8496], ["O", 0.06, 0.7932, 0.6981], ["O", 0.0094, 0.3155, 0.9114], ["O", 0.6596, 0.8359, 0.9623], ["O", 0.0179, 0.5691, 0.8308], ["O", 0.3805, 0.7592, 0.8395], ["O", 0.88, 0.4623, 0.7384], ["Sc", 0.381, 0.3533, 0.7525], ["O", 0.1097, 0.5167, 0.6843], ["O", 0.9932, 0.4931, 0.6288], ["La", 0.9385, 0.421, 0.7925], ["O", 0.6645, 0.8599, 0.8064], ["O", 0.1576, 0.832, 0.6328], ["O", 0.3204, 0.9633, 0.9061], ["O", 0.2276, 0.4339, 0.8432], ["O", 0.9946, 0.0119, 0.6288], ["La", 0.7744, 0.2733, 0.9291], ["O", 0.702, 0.7368, 0.8922], ["O", 0.8463, 0.8746, 0.6781], ["O", 0.9504, 0.1939, 0.6899], ["O", 0.511, 0.9972, 0.6332], ["Sc", 0.8445, 0.2787, 0.7181], ["O", 0.5319, 0.3037, 0.7392], ["La", 0.1319, 0.0267, 0.665], ["La", 0.0436, 0.4642, 0.8731], ["O", 0.364, 0.8063, 0.7204], ["O", 0.1773, 0.3211, 0.9647], ["O", 0.3346, 0.1676, 0.6312], ["La", 0.522, 0.276, 0.6658], ["Sc", 0.9818, 0.3327, 0.6548], ["Sc", 0.9033, 0.8488, 0.8741], ["La", 0.2498, 0.0906, 0.9381], ["O", 0.768, 0.8655, 0.7393], ["La", 0.8428, 0.9829, 0.93], ["Sc", 0.4291, 0.1261, 0.8784], ["Sc", 0.8698, 0.7879, 0.7145], ["O", 0.9868, 0.2738, 0.7484], ["O", 0.6741, 0.8372, 0.6291], ["O", 0.3245, 0.3261, 0.794], ["O", 0.1934, 0.1447, 0.7392], ["La", 0.113, 0.1763, 0.8322], ["O", 0.4977, 0.0197, 0.9644], ["O", 0.3787, 0.5114, 0.9125], ["O", 0.4901, 0.4874, 0.9664], ["O", 0.463, 0.2668, 0.9088], ["O", 0.8784, 0.2047, 0.8168], ["O", 0.9909, 0.0051, 0.7929], ["O", 0.3306, 0.6671, 0.6306], ["La", 0.4335, 0.8498, 0.9301], ["O", 0.721, 0.591, 0.6999], ["O", 0.1881, 0.8584, 0.9644], ["O", 0.8367, 0.1688, 0.6294], ["La", 0.1251, 0.6655, 0.7358], ["O", 0.2523, 0.9248, 0.7734], ["Sc", 0.6866, 0.6973, 0.6561], ["La", 0.5211, 0.7122, 0.7297], ["La", 0.613, 0.5085, 0.9282], ["O", 0.3206, 0.653, 0.9641], ["O", 0.6565, 0.0197, 0.9027], ["La", 0.8083, 0.0485, 0.7728], ["O", 0.6627, 0.3438, 0.9638], ["O", 0.6739, 0.348, 0.6294], ["O", 0.9419, 0.7496, 0.7556], ["O", 0.9091, 0.0318, 0.8638], ["O", 0.7379, 0.4654, 0.7904], ["O", 0.7897, 0.3208, 0.6792], ["La", 0.9196, 0.5792, 0.667], ["La", 0.3238, 0.4938, 0.6656], ["O", 0.8566, 0.4925, 0.9035], ["Sc", 0.1259, 0.2673, 0.7177], ["La", 0.0241, 0.6948, 0.9295], ["O", 0.5616, 0.5587, 0.7625]]}, "structure_after_r2scan": {"lattice_angstrom": [[9.228, 5.328, 0.0], [-9.228, 5.328, 0.0], [0.0, 0.0, 46.08]], "sites_fractional": [["Si", 1.0, 0.4974, 0.5946], ["Si", 0.1644, 0.8353, 0.5955], ["Si", 0.9977, 0.0018, 0.5936], ["Si", 0.1668, 0.3321, 0.5937], ["Si", 0.3329, 0.6658, 0.5954], ["Si", 0.331, 0.165, 0.595], ["Si", 0.504, 0.5011, 0.5961], ["Si", 0.6682, 0.8344, 0.5936], ["Si", 0.4989, 0.9994, 0.5968], ["Si", 0.6674, 0.3354, 0.5953], ["Si", 0.8347, 0.6664, 0.5951], ["Si", 0.8303, 0.1644, 0.5931], ["C", 0.1661, 0.6671, 0.5821], ["C", 0.3333, 0.9992, 0.5819], ["C", 0.1669, 0.1667, 0.5806], ["C", 0.3357, 0.5003, 0.582], ["C", 0.4995, 0.8333, 0.5819], ["C", 0.4995, 0.3335, 0.5819], ["C", 0.6679, 0.6664, 0.5814], ["C", 0.8316, 0.9999, 0.5798], ["C", 0.6639, 0.1664, 0.5817], ["C", 0.8346, 0.5004, 0.5814], ["C", 0.9988, 0.8337, 0.5813], ["C", 0.9995, 0.3318, 0.5806], ["Si", 0.1665, 0.6669, 0.5406], ["Si", 0.3336, 0.9997, 0.5406], ["Si", 0.1669, 0.1667, 0.5399], ["Si", 0.3342, 0.5, 0.5405], ["Si", 0.4996, 0.8337, 0.5405], ["Si", 0.4997, 0.3334, 0.5406], ["Si", 0.6668, 0.6663, 0.5402], ["Si", 0.8329, 0.9999, 0.5395], ["Si", 0.6654, 0.1663, 0.5404], ["Si", 0.8337, 0.5001, 0.5403], ["Si", 0.9997, 0.8331, 0.5403], ["Si", 0.9998, 0.333, 0.5398], ["C", 0.1667, 0.5, 0.5265], ["C", 0.3333, 0.8333, 0.5265], ["C", 0.1667, 1.0, 0.5265], ["C", 0.3333, 0.3333, 0.5265], ["C", 0.5, 0.6667, 0.5265], ["C", 0.5, 0.1667, 0.5265], ["C", 0.6667, 0.5, 0.5265], ["C", 0.8333, 0.8333, 0.5265], ["C", 0.6667, 1.0, 0.5265], ["C", 0.8333, 0.3333, 0.5265], ["C", 0.0, 0.6667, 0.5265], ["C", 0.0, 0.1667, 0.5265], ["Si", 0.1667, 0.5, 0.4854], ["Si", 0.3333, 0.8333, 0.4854], ["Si", 0.1667, 1.0, 0.4854], ["Si", 0.3333, 0.3333, 0.4854], ["Si", 0.5, 0.6667, 0.4854], ["Si", 0.5, 0.1667, 0.4854], ["Si", 0.6667, 0.5, 0.4854], ["Si", 0.8333, 0.8333, 0.4854], ["Si", 0.6667, 1.0, 0.4854], ["Si", 0.8333, 0.3333, 0.4854], ["Si", 0.0, 0.6667, 0.4854], ["Si", 0.0, 0.1667, 0.4854], ["C", 0.1667, 0.6667, 0.4717], ["C", 0.3333, 0.0, 0.4717], ["C", 0.1667, 0.1667, 0.4717], ["C", 0.3333, 0.5, 0.4717], ["C", 0.5, 0.8333, 0.4717], ["C", 0.5, 0.3333, 0.4717], ["C", 0.6667, 0.6667, 0.4717], ["C", 0.8333, 0.0, 0.4717], ["C", 0.6667, 0.1667, 0.4717], ["C", 0.8333, 0.5, 0.4717], ["C", 0.0, 0.8333, 0.4717], ["C", 0.0, 0.3333, 0.4717], ["Si", 0.1667, 0.6667, 0.4308], ["Si", 0.3333, 0.0, 0.4308], ["Si", 0.1667, 0.1667, 0.4308], ["Si", 0.3333, 0.5, 0.4308], ["Si", 0.5, 0.8333, 0.4308], ["Si", 0.5, 0.3333, 0.4308], ["Si", 0.6667, 0.6667, 0.4308], ["Si", 0.8333, 0.0, 0.4308], ["Si", 0.6667, 0.1667, 0.4308], ["Si", 0.8333, 0.5, 0.4308], ["Si", 0.0, 0.8333, 0.4308], ["Si", 0.0, 0.3333, 0.4308], ["C", 1.0, 0.5, 0.4172], ["C", 0.1667, 0.8333, 0.4172], ["C", 0.0, 0.0, 0.4172], ["C", 0.1667, 0.3333, 0.4172], ["C", 0.3333, 0.6667, 0.4172], ["C", 0.3333, 0.1667, 0.4172], ["C", 0.5, 0.5, 0.4172], ["C", 0.6667, 0.8333, 0.4172], ["C", 0.5, 1.0, 0.4172], ["C", 0.6667, 0.3333, 0.4172], ["C", 0.8333, 0.6667, 0.4172], ["C", 0.8333, 0.1667, 0.4172], ["Si", 1.0, 0.5, 0.3761], ["Si", 0.1667, 0.8333, 0.3761], ["Si", 0.0, 0.0, 0.3761], ["Si", 0.1667, 0.3333, 0.3761], ["Si", 0.3333, 0.6667, 0.3761], ["Si", 0.3333, 0.1667, 0.3761], ["Si", 0.5, 0.5, 0.3761], ["Si", 0.6667, 0.8333, 0.3761], ["Si", 0.5, 1.0, 0.3761], ["Si", 0.6667, 0.3333, 0.3761], ["Si", 0.8333, 0.6667, 0.3761], ["Si", 0.8333, 0.1667, 0.3761], ["C", 0.1667, 0.6667, 0.3625], ["C", 0.3333, 0.0, 0.3625], ["C", 0.1667, 0.1667, 0.3625], ["C", 0.3333, 0.5, 0.3625], ["C", 0.5, 0.8333, 0.3625], ["C", 0.5, 0.3333, 0.3625], ["C", 0.6667, 0.6667, 0.3625], ["C", 0.8333, 0.0, 0.3625], ["C", 0.6667, 0.1667, 0.3625], ["C", 0.8333, 0.5, 0.3625], ["C", 0.0, 0.8333, 0.3625], ["C", 0.0, 0.3333, 0.3625], ["H", 0.1667, 0.6667, 0.3392], ["H", 0.3333, 0.0, 0.3392], ["H", 0.1667, 0.1667, 0.3392], ["H", 0.3333, 0.5, 0.3392], ["H", 0.5, 0.8333, 0.3392], ["H", 0.5, 0.3333, 0.3392], ["H", 0.6667, 0.6667, 0.3392], ["H", 0.8333, 0.0, 0.3392], ["H", 0.6667, 0.1667, 0.3392], ["H", 0.8333, 0.5, 0.3392], ["H", 0.0, 0.8333, 0.3392], ["H", 0.0, 0.3333, 0.3392], ["Si", 0.9999, 0.4962, 0.9983], ["Si", 0.1656, 0.8317, 0.0001], ["Si", 0.0015, 0.9978, 0.9994], ["Si", 0.1675, 0.3311, 0.0002], ["Si", 0.3293, 0.6615, 0.9988], ["Si", 0.3347, 0.1688, 0.01], ["Si", 0.4967, 0.5005, 0.0007], ["Si", 0.6658, 0.834, 0.9964], ["Si", 0.502, 0.0045, 0.9985], ["Si", 0.6673, 0.3353, 0.9999], ["Si", 0.8313, 0.6637, 0.9975], ["Si", 0.8339, 0.1647, 0.9994], ["C", 0.1654, 0.6652, 0.013], ["C", 0.3338, 0.9998, 0.0138], ["C", 0.1656, 0.1646, 0.0148], ["C", 0.3312, 0.499, 0.0143], ["C", 0.4984, 0.8336, 0.0114], ["C", 0.5018, 0.3354, 0.0149], ["C", 0.6668, 0.6681, 0.0122], ["C", 0.8335, 0.9976, 0.0125], ["C", 0.6674, 0.1675, 0.0131], ["C", 0.8346, 0.5001, 0.0128], ["C", 0.9985, 0.8306, 0.0129], ["C", 0.0001, 0.3313, 0.0133], ["Si", 0.1656, 0.6656, 0.054], ["Si", 0.3334, 0.999, 0.0556], ["Si", 0.1654, 0.1663, 0.0559], ["Si", 0.3327, 0.5007, 0.0546], ["Si", 0.5003, 0.8333, 0.0533], ["Si", 0.5013, 0.3346, 0.0559], ["Si", 0.6671, 0.6681, 0.0535], ["Si", 0.8327, 0.9985, 0.0537], ["Si", 0.6675, 0.1668, 0.0541], ["Si", 0.8343, 0.5002, 0.0538], ["Si", 0.9984, 0.8316, 0.054], ["Si", 0.9999, 0.3335, 0.0541], ["C", 0.1667, 0.5, 0.0682], ["C", 0.3333, 0.8333, 0.0682], ["C", 0.1667, 1.0, 0.0682], ["C", 0.3333, 0.3333, 0.0682], ["C", 0.5, 0.6667, 0.0682], ["C", 0.5, 0.1667, 0.0682], ["C", 0.6667, 0.5, 0.0682], ["C", 0.8333, 0.8333, 0.0682], ["C", 0.6667, 1.0, 0.0682], ["C", 0.8333, 0.3333, 0.0682], ["C", 0.0, 0.6667, 0.0682], ["C", 0.0, 0.1667, 0.0682], ["Si", 0.1667, 0.5, 0.1093], ["Si", 0.3333, 0.8333, 0.1093], ["Si", 0.1667, 1.0, 0.1093], ["Si", 0.3333, 0.3333, 0.1093], ["Si", 0.5, 0.6667, 0.1093], ["Si", 0.5, 0.1667, 0.1093], ["Si", 0.6667, 0.5, 0.1093], ["Si", 0.8333, 0.8333, 0.1093], ["Si", 0.6667, 1.0, 0.1093], ["Si", 0.8333, 0.3333, 0.1093], ["Si", 0.0, 0.6667, 0.1093], ["Si", 0.0, 0.1667, 0.1093], ["C", 0.1667, 0.6667, 0.123], ["C", 0.3333, 0.0, 0.123], ["C", 0.1667, 0.1667, 0.123], ["C", 0.3333, 0.5, 0.123], ["C", 0.5, 0.8333, 0.123], ["C", 0.5, 0.3333, 0.123], ["C", 0.6667, 0.6667, 0.123], ["C", 0.8333, 0.0, 0.123], ["C", 0.6667, 0.1667, 0.123], ["C", 0.8333, 0.5, 0.123], ["C", 0.0, 0.8333, 0.123], ["C", 0.0, 0.3333, 0.123], ["Si", 0.1667, 0.6667, 0.1639], ["Si", 0.3333, 0.0, 0.1639], ["Si", 0.1667, 0.1667, 0.1639], ["Si", 0.3333, 0.5, 0.1639], ["Si", 0.5, 0.8333, 0.1639], ["Si", 0.5, 0.3333, 0.1639], ["Si", 0.6667, 0.6667, 0.1639], ["Si", 0.8333, 0.0, 0.1639], ["Si", 0.6667, 0.1667, 0.1639], ["Si", 0.8333, 0.5, 0.1639], ["Si", 0.0, 0.8333, 0.1639], ["Si", 0.0, 0.3333, 0.1639], ["C", 1.0, 0.5, 0.1775], ["C", 0.1667, 0.8333, 0.1775], ["C", 0.0, 0.0, 0.1775], ["C", 0.1667, 0.3333, 0.1775], ["C", 0.3333, 0.6667, 0.1775], ["C", 0.3333, 0.1667, 0.1775], ["C", 0.5, 0.5, 0.1775], ["C", 0.6667, 0.8333, 0.1775], ["C", 0.5, 1.0, 0.1775], ["C", 0.6667, 0.3333, 0.1775], ["C", 0.8333, 0.6667, 0.1775], ["C", 0.8333, 0.1667, 0.1775], ["Si", 1.0, 0.5, 0.2186], ["Si", 0.1667, 0.8333, 0.2186], ["Si", 0.0, 0.0, 0.2186], ["Si", 0.1667, 0.3333, 0.2186], ["Si", 0.3333, 0.6667, 0.2186], ["Si", 0.3333, 0.1667, 0.2186], ["Si", 0.5, 0.5, 0.2186], ["Si", 0.6667, 0.8333, 0.2186], ["Si", 0.5, 1.0, 0.2186], ["Si", 0.6667, 0.3333, 0.2186], ["Si", 0.8333, 0.6667, 0.2186], ["Si", 0.8333, 0.1667, 0.2186], ["C", 0.1667, 0.6667, 0.2322], ["C", 0.3333, 0.0, 0.2322], ["C", 0.1667, 0.1667, 0.2322], ["C", 0.3333, 0.5, 0.2322], ["C", 0.5, 0.8333, 0.2322], ["C", 0.5, 0.3333, 0.2322], ["C", 0.6667, 0.6667, 0.2322], ["C", 0.8333, 0.0, 0.2322], ["C", 0.6667, 0.1667, 0.2322], ["C", 0.8333, 0.5, 0.2322], ["C", 0.0, 0.8333, 0.2322], ["C", 0.0, 0.3333, 0.2322], ["H", 0.1667, 0.6667, 0.2555], ["H", 0.3333, 0.0, 0.2555], ["H", 0.1667, 0.1667, 0.2555], ["H", 0.3333, 0.5, 0.2555], ["H", 0.5, 0.8333, 0.2555], ["H", 0.5, 0.3333, 0.2555], ["H", 0.6667, 0.6667, 0.2555], ["H", 0.8333, 0.0, 0.2555], ["H", 0.6667, 0.1667, 0.2555], ["H", 0.8333, 0.5, 0.2555], ["H", 0.0, 0.8333, 0.2555], ["H", 0.0, 0.3333, 0.2555], ["Sc", 0.1277, 0.9745, 0.7669], ["O", 0.1625, 0.3338, 0.6296], ["La", 0.339, 0.5251, 0.8016], ["O", 0.1811, 0.5958, 0.904], ["O", 0.5293, 0.5064, 0.8277], ["O", 0.293, 0.4538, 0.7297], ["La", 0.7625, 0.6853, 0.8038], ["O", 0.5691, 0.1362, 0.8445], ["O", 0.5177, 0.5118, 0.6326], ["O", 0.6637, 0.0445, 0.7343], ["La", 0.2798, 0.7919, 0.6656], ["Sc", 0.6748, 0.4479, 0.7435], ["O", 0.2545, 0.261, 0.6835], ["O", 0.8275, 0.1569, 0.9642], ["La", 0.4235, 0.5686, 0.8701], ["La", 0.6861, 0.0009, 0.6652], ["O", 0.8312, 0.6612, 0.6312], ["O", 0.0137, 0.8933, 0.9097], ["O", 0.1712, 0.5945, 0.7821], ["Sc", 0.1867, 0.4507, 0.9355], ["O", 0.9439, 0.7717, 0.8388], ["La", 0.4886, 0.271, 0.8148], ["O", 0.8317, 0.6579, 0.962], ["La", 0.429, 0.0087, 0.7365], ["O", 0.5453, 0.719, 0.6814], ["O", 0.3565, 0.0154, 0.6881], ["La", 0.1875, 0.7616, 0.8206], ["O", 0.0252, 0.0109, 0.9645], ["O", 0.3092, 0.1433, 0.8515], ["O", 0.0063, 0.4916, 0.9627], ["La", 0.6735, 0.9872, 0.8465], ["O", 0.0447, 0.7193, 0.6919], ["O", 0.9955, 0.2779, 0.9123], ["O", 0.6644, 0.8439, 0.9607], ["O", 0.0003, 0.5364, 0.8308], ["O", 0.3676, 0.7203, 0.8365], ["O", 0.8522, 0.431, 0.7341], ["Sc", 0.3501, 0.3147, 0.7487], ["O", 0.0945, 0.4481, 0.6868], ["O", 0.9978, 0.4817, 0.6305], ["La", 0.9153, 0.3894, 0.7927], ["O", 0.6644, 0.8387, 0.8042], ["O", 0.1591, 0.8413, 0.6312], ["O", 0.3139, 0.9375, 0.9055], ["O", 0.1976, 0.3921, 0.8417], ["O", 0.9926, 0.0111, 0.6285], ["La", 0.7345, 0.2503, 0.9298], ["O", 0.6696, 0.6957, 0.8887], ["O", 0.8616, 0.8556, 0.6825], ["O", 0.9239, 0.1606, 0.6883], ["O", 0.5007, 0.9962, 0.6332], ["Sc", 0.8168, 0.2389, 0.7184], ["O", 0.5014, 0.2618, 0.7346], ["La", 0.112, 0.0091, 0.6655], ["La", 0.0109, 0.4258, 0.874], ["O", 0.3525, 0.7731, 0.7197], ["O", 0.1711, 0.3137, 0.9657], ["O", 0.3245, 0.1608, 0.6306], ["La", 0.4943, 0.2373, 0.6659], ["Sc", 0.9946, 0.3035, 0.6528], ["Sc", 0.8788, 0.8137, 0.8757], ["La", 0.2528, 0.0608, 0.9372], ["O", 0.7754, 0.7971, 0.7472], ["La", 0.8742, 0.019, 0.9282], ["Sc", 0.4359, 0.105, 0.8785], ["Sc", 0.8906, 0.756, 0.7166], ["O", 0.9745, 0.2652, 0.7473], ["O", 0.678, 0.8395, 0.6293], ["O", 0.2888, 0.2738, 0.7903], ["O", 0.1552, 0.1216, 0.7362], ["La", 0.0954, 0.1383, 0.8359], ["O", 0.4921, 0.0177, 0.9631], ["O", 0.363, 0.4727, 0.9126], ["O", 0.4855, 0.4847, 0.9664], ["O", 0.4929, 0.2431, 0.9107], ["O", 0.8629, 0.1684, 0.8144], ["O", 0.996, 0.979, 0.7954], ["O", 0.3295, 0.661, 0.6311], ["La", 0.4497, 0.8377, 0.9304], ["O", 0.7132, 0.5651, 0.7021], ["O", 0.1822, 0.8482, 0.9647], ["O", 0.8275, 0.1601, 0.6289], ["La", 0.1165, 0.6021, 0.7328], ["O", 0.3089, 0.9858, 0.7819], ["Sc", 0.7036, 0.7085, 0.6566], ["La", 0.5329, 0.6957, 0.7308], ["La", 0.6099, 0.503, 0.9285], ["O", 0.3165, 0.6451, 0.9633], ["O", 0.6432, 0.0173, 0.9015], ["La", 0.8277, 0.0196, 0.7718], ["O", 0.6542, 0.3414, 0.965], ["O", 0.6708, 0.3462, 0.6306], ["O", 0.0276, 0.7703, 0.7513], ["O", 0.8869, 0.0012, 0.8666], ["O", 0.7187, 0.4325, 0.7871], ["O", 0.7246, 0.25, 0.6812], ["La", 0.8651, 0.5116, 0.6667], ["La", 0.3397, 0.4912, 0.665], ["O", 0.8465, 0.4747, 0.9037], ["Sc", 0.1089, 0.2672, 0.714], ["La", 0.0236, 0.6744, 0.9298], ["O", 0.532, 0.5128, 0.7603]]}, "definitions": "The barrier for holes is the channel's valence edge less the insulator's, and that for electrons is the insulator's conduction edge less the channel's. By our own rule, the glass's valence edge passes over one filled level for every 20 anions, which in oxides usually puts it 0.2 to 0.7 eV under the highest, and with nitrogen can put it further. Its conduction edge passes over up to as many empty levels that are spread over fewer than ten atoms.", "run_times": ["r²SCAN and HSE06 on the channel's crystal (8 atoms): 8 s on 16 vCPUs (Intel Xeon).", "melt, quench and vibrations of the glass with PET-MAD, 6 runs (100 atoms): 1,691 to 1,967 s each on 4 vCPUs (AMD EPYC).", "r²SCAN relaxation of the glass in the DFT code, 6 runs (100 atoms): 163 to 811 s each on 16 vCPUs (AMD EPYC, Intel Xeon).", "levels of the glass in the DFT code, once with HSE06 and twice with dielectric-dependent PBE0, 6 runs (100 atoms): 260 to 1,423 s each on 16 vCPUs (AMD EPYC, Intel Xeon).", "melt and quench of the insulator on the channel with PET-MAD, 10 runs (270 atoms): 634 to 1,962 s each on 16 vCPUs (AMD EPYC, Intel Xeon).", "r²SCAN relaxation of the stack in the DFT code, 10 runs (366 atoms): 245 to 580 s each on 16 vCPUs (AMD EPYC, Intel Xeon)."]}